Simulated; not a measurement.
{"formula": "Na2MgB4N4H20", "space_group": "I4_1/a", "property": "surface energy and band edges", "of": {"face": "(1 0 1)", "terminations": ["Na (out of 3 Na), with 2 H at 0.35 Å beneath it as cut", "2 Na (out of 3 Na), with 2 H at 0.35 Å beneath it as cut"]}, "method": {"name": "r²SCAN on a slab", "program": "dft"}, "notes": ["The cut shares one plane's atoms unevenly between the two sides, and a face that ends in a whole plane can have very different values.", "The slab's two sides differ, so its energy and stress are their means, and any pair of numbers is in the order of the terminations.", "The slab is bare and stoichiometric. A learned potential (PET-OMat) chose its cut.", "The remaining notes are on the crystal's structure and ground state.", "The gap in r²SCAN is typically 20 to 30% too narrow, by our tests."], "caution": "Some of these results are doubtful; see the notes after them.", "values": {"mean_surface_energy_J_per_m2": null, "ionisation_energy_eV": null, "electron_affinity_eV": null}, "structure": {"origin_choice": 2, "cell": {"a": 9.368, "c": 12.299}, "sites": [["Na", "8c", 0, 0, 0], ["Mg", "4b", 0, 0.25, 0.625], ["B", "16f", 0.0444, 0.0049, 0.2288], ["N", "16f", 0.1302, 0.3769, 0.7221], ["H", "16f", -0.0115, 0.4081, 0.2992], ["H", "16f", 0.0675, 0.0831, 0.4646], ["H", "16f", 0.0653, 0.0417, 0.8122], ["H", "16f", 0.1126, 0.0684, 0.158], ["H", "16f", 0.1612, 0.0302, 0.5667]], "relaxed_in": "r²SCAN", "starting_structure": "a measured one from the Crystallography Open Database", "slab": {"atoms": 186, "thickness_A": 22.4, "surface_cell": {"a": 9.04, "b": 9.04, "gamma": 62.4}}}, "ground_state": {"method": "r²SCAN", "program": "dft", "energy_above_hull_meV_per_atom": 37, "magnetic_order": "none"}, "notes_on_the_results": {"notes": ["As cut, the slab has an electric field inside, from a polar cut or from charge that passes between its sides, and it wasn't relaxed. Another termination of this face needn't have one. Such a field tilts a slab's levels, and makes its energy depend on its thickness. So its figures are unreliable, and none is given as a value.", "The cut breaks 12.4 Na–H (2.30 to 2.42 Å) bonds per nm², besides 4.1 Na–H (2.75 Å) contacts, for the two new faces together."], "on_the_method": {"known_error": "None applies, since it gives no value."}}, "run_times": {"this_property": ["The learned potential PET-OMat, first guess at the structure, which DFT may not use (62 atoms): 14 s on 4 vCPUs (AMD EPYC).", "The learned potential PET-OMat, screening and relaxations of candidate slabs, 9 runs: from 10 s (at most 128 atoms) to 22 min (at most 128 atoms, 1 face) on 16 vCPUs (AMD EPYC), summing to 92 min.", "r²SCAN single point, 23 runs: from 9 s (62 atoms, 36 k-points) to 17 min (310 atoms, 24 k-points, cell with vacuum) on 16 vCPUs (AMD EPYC), summing to 74 min.", "r²SCAN relaxation in a fixed cell, 3 runs (4 k-points, cell with vacuum): from 66 s (186 atoms, 8 steps) to 2.2 min (310 atoms, 10 steps) on 16 vCPUs (AMD EPYC), summing to 5.4 min.", "r²SCAN single point with band energies (310 atoms, 6 k-points, bands at 12 k-points, cell with vacuum): 2.9 min on 16 vCPUs (AMD EPYC).", "r²SCAN single point with band energies, 2 runs (62 atoms, bands at 1 k-point): 8 s (2×2×2 k-mesh) and 9 s (16 k-points) on 4 vCPUs (AMD EPYC).", "HSE06 single point with band energies (62 atoms, 2×2×2 k-mesh, bands at 1 k-point): 14 s on 16 vCPUs (AMD EPYC).", "Together these used 47 vCPU-hours.", "These runs were for 7 cuts of its faces together."]}}